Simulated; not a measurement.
{"series": "on α-cristobalite SiO₂(101) with 4.9 single silanols per nm²: M(OiPr)₃ binds at O–H and loses OiPr as iPrOH", "what_changes": "the central atom M", "about": "These values are gathered from the members' own records, and the series may have further members that aren't given here. A pair of members is compared in the methods that have both. The methods disagree on it if two put it in opposite orders, each by more than any stated margin, and it's otherwise too close to tell if one is within that margin. Signs are counted likewise. A percentage is null where the mean size is within the margin. Agreement between methods doesn't show that they're right.", "quantities": [{"quantity": "the barrier from the lowest earlier minimum on the surface to the saddle, in eV", "methods_and_checks": ["Plane-wave PAW DFT on slabs in VASP 6.6.1, with no zero-point terms. A learned potential proposed the structures, r²SCAN+rVV10 converged them, and any other method is a single point on those. This sort of step missed our check against measurements. Against 4 measured apparent activation energies, of silanes with silica's OH and of water with Al–CH₃, with zero-point terms added, r²SCAN+rVV10 was off by 0.27 eV on average (31% of their mean size), and too low in 2. On the same structures the error was 0.26 eV (30%) in HSE06-D3(BJ), 0.28 eV (33%) in rev-vdW-DF2, 0.48 eV (56%) in RPBE. Of 5 differences over 0.3 eV between those cases, r²SCAN+rVV10 had the right sign in 3, and was off by 0.45 eV (55%) on average. One reference was measured in supercritical CO₂, and one is our slope through two measured rates. No barrier of a metal precursor, or on a nitride, was checked. As a rough test of energies, one molecule's ligand exchanges in r²SCAN+rVV10 released this share of a whole cycle's measured heat, which includes the film's condensation: 72% for Al₂O₃. These checks, and any counts of repeated searches, are from calculations in our DFT code, another code. On our DFT code's structures for 81 cases, VASP's barriers and energies differed from that code's by a mean 0.016 eV in r²SCAN+rVV10 (1.4% of their mean size), by 0.009 eV or less in HSE06-D3(BJ) and RPBE (under 1%), and by 0.031 eV in rev-vdW-DF2 (3%). In the 38 quickest of 64 cases that were repeated whole, r²SCAN+rVV10's values differed by a median 0.013 eV (1%). But three of those searches ended with another path or site, and had values up to fourfold, or 1.5 eV, apart. RPBE has no dispersion term, so can put a state that dispersion binds, as it does a large adsorbed molecule, far too high. The methods' agreement is therefore also counted without it. A value “on a cluster” is a hybrid's on the slab, corrected to the named method on a cluster that is cut from it, and so isn't independent of that hybrid's."], "members": [{"member": "Al (monomer)", "r²SCAN+rVV10": 0.19, "HSE06-D3(BJ)": 0.24, "rev-vdW-DF2": 0.15, "RPBE": 0.26, "ωB97M-V on a cluster": 0.35}, {"member": "B", "r²SCAN+rVV10": 0.96, "HSE06-D3(BJ)": 1.0, "rev-vdW-DF2": 0.85, "RPBE": 1.32, "ωB97M-V on a cluster": 1.06}], "agreement": {"margin": 0.03, "all methods but RPBE and ωB97M-V on a cluster": {"on_each_member's_sign": {"agree": 2, "disagree": 0}, "on_each_pair's_order": {"agree": 1, "disagree": 0}}, "all methods": {"on_each_member's_sign": {"agree": 2, "disagree": 0}, "on_each_pair's_order": {"agree": 1, "disagree": 0}}, "HSE06-D3(BJ) against r²SCAN+rVV10": {"on_each_member's_sign": {"agree": 2, "disagree": 0}, "on_each_pair's_order": {"agree": 1, "disagree": 0}, "mean_difference": 0.045, "mean_absolute_difference_as_percent_of_the_mean_size": 7.8, "mean_absolute_difference_in_changes_between_members_as_percent_of_their_mean_size": 1.3}, "rev-vdW-DF2 against r²SCAN+rVV10": {"on_each_member's_sign": {"agree": 2, "disagree": 0}, "on_each_pair's_order": {"agree": 1, "disagree": 0}, "mean_difference": -0.075, "mean_absolute_difference_as_percent_of_the_mean_size": 13.0, "mean_absolute_difference_in_changes_between_members_as_percent_of_their_mean_size": 9.1}, "RPBE against r²SCAN+rVV10": {"on_each_member's_sign": {"agree": 2, "disagree": 0}, "on_each_pair's_order": {"agree": 1, "disagree": 0}, "mean_difference": 0.215, "mean_absolute_difference_as_percent_of_the_mean_size": 37.4, "mean_absolute_difference_in_changes_between_members_as_percent_of_their_mean_size": 37.7}, "ωB97M-V on a cluster against r²SCAN+rVV10": {"on_each_member's_sign": {"agree": 2, "disagree": 0}, "on_each_pair's_order": {"agree": 1, "disagree": 0}, "mean_difference": 0.13, "mean_absolute_difference_as_percent_of_the_mean_size": 22.6, "mean_absolute_difference_in_changes_between_members_as_percent_of_their_mean_size": 7.8}}}, {"quantity": "the largest rise on the whole way from the reactants to the products, any desorption included, in eV", "methods_and_checks": ["Plane-wave PAW DFT on slabs in VASP 6.6.1, with no zero-point terms. A learned potential proposed the structures, r²SCAN+rVV10 converged them, and any other method is a single point on those. This sort of step missed our check against measurements. Against 4 measured apparent activation energies, of silanes with silica's OH and of water with Al–CH₃, with zero-point terms added, r²SCAN+rVV10 was off by 0.27 eV on average (31% of their mean size), and too low in 2. On the same structures the error was 0.26 eV (30%) in HSE06-D3(BJ), 0.28 eV (33%) in rev-vdW-DF2, 0.48 eV (56%) in RPBE. Of 5 differences over 0.3 eV between those cases, r²SCAN+rVV10 had the right sign in 3, and was off by 0.45 eV (55%) on average. One reference was measured in supercritical CO₂, and one is our slope through two measured rates. No barrier of a metal precursor, or on a nitride, was checked. As a rough test of energies, one molecule's ligand exchanges in r²SCAN+rVV10 released this share of a whole cycle's measured heat, which includes the film's condensation: 72% for Al₂O₃. These checks, and any counts of repeated searches, are from calculations in our DFT code, another code. On our DFT code's structures for 81 cases, VASP's barriers and energies differed from that code's by a mean 0.016 eV in r²SCAN+rVV10 (1.4% of their mean size), by 0.009 eV or less in HSE06-D3(BJ) and RPBE (under 1%), and by 0.031 eV in rev-vdW-DF2 (3%). In the 38 quickest of 64 cases that were repeated whole, r²SCAN+rVV10's values differed by a median 0.013 eV (1%). But three of those searches ended with another path or site, and had values up to fourfold, or 1.5 eV, apart. RPBE has no dispersion term, so can put a state that dispersion binds, as it does a large adsorbed molecule, far too high. The methods' agreement is therefore also counted without it. A value “on a cluster” is a hybrid's on the slab, corrected to the named method on a cluster that is cut from it, and so isn't independent of that hybrid's."], "members": [{"member": "Al (monomer)", "r²SCAN+rVV10": 1.0, "HSE06-D3(BJ)": 0.96, "rev-vdW-DF2": 0.95, "RPBE": 0.42, "ωB97M-V on a cluster": 0.92}, {"member": "B", "r²SCAN+rVV10": 0.96, "HSE06-D3(BJ)": 1.0, "rev-vdW-DF2": 0.85, "RPBE": 1.72, "ωB97M-V on a cluster": 1.06}], "agreement": {"margin": 0.03, "all methods but RPBE and ωB97M-V on a cluster": {"on_each_member's_sign": {"agree": 2, "disagree": 0}, "on_each_pair's_order": {"agree": 0, "disagree": 1}}, "all methods": {"on_each_member's_sign": {"agree": 2, "disagree": 0}, "on_each_pair's_order": {"agree": 0, "disagree": 1}}, "HSE06-D3(BJ) against r²SCAN+rVV10": {"on_each_member's_sign": {"agree": 2, "disagree": 0}, "on_each_pair's_order": {"agree": 0, "disagree": 1}, "mean_difference": 0.0, "mean_absolute_difference_as_percent_of_the_mean_size": 4.1, "mean_absolute_difference_in_changes_between_members_as_percent_of_their_mean_size": 200.0}, "rev-vdW-DF2 against r²SCAN+rVV10": {"on_each_member's_sign": {"agree": 2, "disagree": 0}, "on_each_pair's_order": {"agree": 1, "disagree": 0}, "mean_difference": -0.08, "mean_absolute_difference_as_percent_of_the_mean_size": 8.2, "mean_absolute_difference_in_changes_between_members_as_percent_of_their_mean_size": 150.0}, "RPBE against r²SCAN+rVV10": {"on_each_member's_sign": {"agree": 2, "disagree": 0}, "on_each_pair's_order": {"agree": 0, "disagree": 1}, "mean_difference": 0.09, "mean_absolute_difference_as_percent_of_the_mean_size": 68.4, "mean_absolute_difference_in_changes_between_members_as_percent_of_their_mean_size": 3350.0}, "ωB97M-V on a cluster against r²SCAN+rVV10": {"on_each_member's_sign": {"agree": 2, "disagree": 0}, "on_each_pair's_order": {"agree": 0, "disagree": 1}, "mean_difference": 0.01, "mean_absolute_difference_as_percent_of_the_mean_size": 9.2, "mean_absolute_difference_in_changes_between_members_as_percent_of_their_mean_size": 450.0}}}, {"quantity": "the saddle's energy from the gas, in eV", "methods_and_checks": ["Plane-wave PAW DFT on slabs in VASP 6.6.1, with no zero-point terms. A learned potential proposed the structures, r²SCAN+rVV10 converged them, and any other method is a single point on those. This sort of step missed our check against measurements. Against 4 measured apparent activation energies, of silanes with silica's OH and of water with Al–CH₃, with zero-point terms added, r²SCAN+rVV10 was off by 0.27 eV on average (31% of their mean size), and too low in 2. On the same structures the error was 0.26 eV (30%) in HSE06-D3(BJ), 0.28 eV (33%) in rev-vdW-DF2, 0.48 eV (56%) in RPBE. Of 5 differences over 0.3 eV between those cases, r²SCAN+rVV10 had the right sign in 3, and was off by 0.45 eV (55%) on average. One reference was measured in supercritical CO₂, and one is our slope through two measured rates. No barrier of a metal precursor, or on a nitride, was checked. As a rough test of energies, one molecule's ligand exchanges in r²SCAN+rVV10 released this share of a whole cycle's measured heat, which includes the film's condensation: 72% for Al₂O₃. These checks, and any counts of repeated searches, are from calculations in our DFT code, another code. On our DFT code's structures for 81 cases, VASP's barriers and energies differed from that code's by a mean 0.016 eV in r²SCAN+rVV10 (1.4% of their mean size), by 0.009 eV or less in HSE06-D3(BJ) and RPBE (under 1%), and by 0.031 eV in rev-vdW-DF2 (3%). In the 38 quickest of 64 cases that were repeated whole, r²SCAN+rVV10's values differed by a median 0.013 eV (1%). But three of those searches ended with another path or site, and had values up to fourfold, or 1.5 eV, apart. RPBE has no dispersion term, so can put a state that dispersion binds, as it does a large adsorbed molecule, far too high. The methods' agreement is therefore also counted without it. A value “on a cluster” is a hybrid's on the slab, corrected to the named method on a cluster that is cut from it, and so isn't independent of that hybrid's."], "members": [{"member": "Al (monomer)", "r²SCAN+rVV10": -2.0, "HSE06-D3(BJ)": -1.94, "rev-vdW-DF2": -1.87, "RPBE": -0.35, "ωB97M-V on a cluster": -1.81}, {"member": "B", "r²SCAN+rVV10": -0.11, "HSE06-D3(BJ)": -0.03, "rev-vdW-DF2": -0.09, "RPBE": 1.72, "ωB97M-V on a cluster": 0.03}], "agreement": {"margin": 0.03, "all methods but RPBE and ωB97M-V on a cluster": {"on_each_member's_sign": {"agree": 1, "disagree": 0, "too_close_to_tell": 1}, "on_each_pair's_order": {"agree": 1, "disagree": 0}}, "all methods": {"on_each_member's_sign": {"agree": 1, "disagree": 1}, "on_each_pair's_order": {"agree": 1, "disagree": 0}}, "HSE06-D3(BJ) against r²SCAN+rVV10": {"on_each_member's_sign": {"agree": 1, "disagree": 0, "too_close_to_tell": 1}, "on_each_pair's_order": {"agree": 1, "disagree": 0}, "mean_difference": 0.07, "mean_absolute_difference_as_percent_of_the_mean_size": 6.6, "mean_absolute_difference_in_changes_between_members_as_percent_of_their_mean_size": 1.1}, "rev-vdW-DF2 against r²SCAN+rVV10": {"on_each_member's_sign": {"agree": 2, "disagree": 0}, "on_each_pair's_order": {"agree": 1, "disagree": 0}, "mean_difference": 0.075, "mean_absolute_difference_as_percent_of_the_mean_size": 7.1, "mean_absolute_difference_in_changes_between_members_as_percent_of_their_mean_size": 5.8}, "RPBE against r²SCAN+rVV10": {"on_each_member's_sign": {"agree": 1, "disagree": 1}, "on_each_pair's_order": {"agree": 1, "disagree": 0}, "mean_difference": 1.74, "mean_absolute_difference_as_percent_of_the_mean_size": 164.9, "mean_absolute_difference_in_changes_between_members_as_percent_of_their_mean_size": 9.5}, "ωB97M-V on a cluster against r²SCAN+rVV10": {"on_each_member's_sign": {"agree": 1, "disagree": 0, "too_close_to_tell": 1}, "on_each_pair's_order": {"agree": 1, "disagree": 0}, "mean_difference": 0.165, "mean_absolute_difference_as_percent_of_the_mean_size": 15.6, "mean_absolute_difference_in_changes_between_members_as_percent_of_their_mean_size": 2.6}}}, {"quantity": "the adsorption energy, in eV", "methods_and_checks": ["Plane-wave PAW DFT on slabs in VASP 6.6.1, with no zero-point terms. A learned potential proposed the structures, r²SCAN+rVV10 converged them, and any other method is a single point on those. This sort of step missed our check against measurements. Against 4 measured apparent activation energies, of silanes with silica's OH and of water with Al–CH₃, with zero-point terms added, r²SCAN+rVV10 was off by 0.27 eV on average (31% of their mean size), and too low in 2. On the same structures the error was 0.26 eV (30%) in HSE06-D3(BJ), 0.28 eV (33%) in rev-vdW-DF2, 0.48 eV (56%) in RPBE. Of 5 differences over 0.3 eV between those cases, r²SCAN+rVV10 had the right sign in 3, and was off by 0.45 eV (55%) on average. One reference was measured in supercritical CO₂, and one is our slope through two measured rates. No barrier of a metal precursor, or on a nitride, was checked. As a rough test of energies, one molecule's ligand exchanges in r²SCAN+rVV10 released this share of a whole cycle's measured heat, which includes the film's condensation: 72% for Al₂O₃. These checks, and any counts of repeated searches, are from calculations in our DFT code, another code. On our DFT code's structures for 81 cases, VASP's barriers and energies differed from that code's by a mean 0.016 eV in r²SCAN+rVV10 (1.4% of their mean size), by 0.009 eV or less in HSE06-D3(BJ) and RPBE (under 1%), and by 0.031 eV in rev-vdW-DF2 (3%). In the 38 quickest of 64 cases that were repeated whole, r²SCAN+rVV10's values differed by a median 0.013 eV (1%). But three of those searches ended with another path or site, and had values up to fourfold, or 1.5 eV, apart. RPBE has no dispersion term, so can put a state that dispersion binds, as it does a large adsorbed molecule, far too high. The methods' agreement is therefore also counted without it. A value “on a cluster” is a hybrid's on the slab, corrected to the named method on a cluster that is cut from it, and so isn't independent of that hybrid's."], "members": [{"member": "Al (monomer)", "r²SCAN+rVV10": -2.19, "HSE06-D3(BJ)": -2.19, "rev-vdW-DF2": -2.01, "RPBE": -0.61, "ωB97M-V on a cluster": -2.16}, {"member": "B", "r²SCAN+rVV10": -1.08, "HSE06-D3(BJ)": -1.03, "rev-vdW-DF2": -0.94, "RPBE": 0.4, "ωB97M-V on a cluster": -1.03}], "agreement": {"margin": 0.03, "all methods but RPBE and ωB97M-V on a cluster": {"on_each_member's_sign": {"agree": 2, "disagree": 0}, "on_each_pair's_order": {"agree": 1, "disagree": 0}}, "all methods": {"on_each_member's_sign": {"agree": 1, "disagree": 1}, "on_each_pair's_order": {"agree": 1, "disagree": 0}}, "HSE06-D3(BJ) against r²SCAN+rVV10": {"on_each_member's_sign": {"agree": 2, "disagree": 0}, "on_each_pair's_order": {"agree": 1, "disagree": 0}, "mean_difference": 0.025, "mean_absolute_difference_as_percent_of_the_mean_size": 1.5, "mean_absolute_difference_in_changes_between_members_as_percent_of_their_mean_size": 4.5}, "rev-vdW-DF2 against r²SCAN+rVV10": {"on_each_member's_sign": {"agree": 2, "disagree": 0}, "on_each_pair's_order": {"agree": 1, "disagree": 0}, "mean_difference": 0.16, "mean_absolute_difference_as_percent_of_the_mean_size": 9.8, "mean_absolute_difference_in_changes_between_members_as_percent_of_their_mean_size": 3.6}, "RPBE against r²SCAN+rVV10": {"on_each_member's_sign": {"agree": 1, "disagree": 1}, "on_each_pair's_order": {"agree": 1, "disagree": 0}, "mean_difference": 1.53, "mean_absolute_difference_as_percent_of_the_mean_size": 93.6, "mean_absolute_difference_in_changes_between_members_as_percent_of_their_mean_size": 9.0}, "ωB97M-V on a cluster against r²SCAN+rVV10": {"on_each_member's_sign": {"agree": 2, "disagree": 0}, "on_each_pair's_order": {"agree": 1, "disagree": 0}, "mean_difference": 0.04, "mean_absolute_difference_as_percent_of_the_mean_size": 2.4, "mean_absolute_difference_in_changes_between_members_as_percent_of_their_mean_size": 1.8}}}, {"quantity": "the reaction energy, in eV", "methods_and_checks": ["Plane-wave PAW DFT on slabs in VASP 6.6.1, with no zero-point terms. A learned potential proposed the structures, r²SCAN+rVV10 converged them, and any other method is a single point on those. This sort of step missed our check against measurements. Against 4 measured apparent activation energies, of silanes with silica's OH and of water with Al–CH₃, with zero-point terms added, r²SCAN+rVV10 was off by 0.27 eV on average (31% of their mean size), and too low in 2. On the same structures the error was 0.26 eV (30%) in HSE06-D3(BJ), 0.28 eV (33%) in rev-vdW-DF2, 0.48 eV (56%) in RPBE. Of 5 differences over 0.3 eV between those cases, r²SCAN+rVV10 had the right sign in 3, and was off by 0.45 eV (55%) on average. One reference was measured in supercritical CO₂, and one is our slope through two measured rates. No barrier of a metal precursor, or on a nitride, was checked. As a rough test of energies, one molecule's ligand exchanges in r²SCAN+rVV10 released this share of a whole cycle's measured heat, which includes the film's condensation: 72% for Al₂O₃. These checks, and any counts of repeated searches, are from calculations in our DFT code, another code. On our DFT code's structures for 81 cases, VASP's barriers and energies differed from that code's by a mean 0.016 eV in r²SCAN+rVV10 (1.4% of their mean size), by 0.009 eV or less in HSE06-D3(BJ) and RPBE (under 1%), and by 0.031 eV in rev-vdW-DF2 (3%). In the 38 quickest of 64 cases that were repeated whole, r²SCAN+rVV10's values differed by a median 0.013 eV (1%). But three of those searches ended with another path or site, and had values up to fourfold, or 1.5 eV, apart. RPBE has no dispersion term, so can put a state that dispersion binds, as it does a large adsorbed molecule, far too high. The methods' agreement is therefore also counted without it. A value “on a cluster” is a hybrid's on the slab, corrected to the named method on a cluster that is cut from it, and so isn't independent of that hybrid's."], "members": [{"member": "Al (monomer)", "r²SCAN+rVV10": -1.91, "HSE06-D3(BJ)": -1.92, "rev-vdW-DF2": -1.72, "RPBE": -0.87}, {"member": "B", "r²SCAN+rVV10": -0.56, "HSE06-D3(BJ)": -0.61, "rev-vdW-DF2": -0.5, "RPBE": 0.09, "ωB97M-V on a cluster": -0.59}], "agreement": {"margin": 0.03, "all methods but RPBE and ωB97M-V on a cluster": {"on_each_member's_sign": {"agree": 2, "disagree": 0}, "on_each_pair's_order": {"agree": 1, "disagree": 0}}, "all methods": {"on_each_member's_sign": {"agree": 1, "disagree": 1}, "on_each_pair's_order": {"agree": 1, "disagree": 0}}, "HSE06-D3(BJ) against r²SCAN+rVV10": {"on_each_member's_sign": {"agree": 2, "disagree": 0}, "on_each_pair's_order": {"agree": 1, "disagree": 0}, "mean_difference": -0.03, "mean_absolute_difference_as_percent_of_the_mean_size": 2.4, "mean_absolute_difference_in_changes_between_members_as_percent_of_their_mean_size": 3.0}, "rev-vdW-DF2 against r²SCAN+rVV10": {"on_each_member's_sign": {"agree": 2, "disagree": 0}, "on_each_pair's_order": {"agree": 1, "disagree": 0}, "mean_difference": 0.125, "mean_absolute_difference_as_percent_of_the_mean_size": 10.1, "mean_absolute_difference_in_changes_between_members_as_percent_of_their_mean_size": 9.6}, "RPBE against r²SCAN+rVV10": {"on_each_member's_sign": {"agree": 1, "disagree": 1}, "on_each_pair's_order": {"agree": 1, "disagree": 0}, "mean_difference": 0.845, "mean_absolute_difference_as_percent_of_the_mean_size": 68.4, "mean_absolute_difference_in_changes_between_members_as_percent_of_their_mean_size": 28.9}}}]}